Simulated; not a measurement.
{"formula": "RbBaMnS4", "space_group": "P2_1/m", "property": "refractive index and optical absorption", "method": {"name": "r²SCAN+rVV10 by independent particles, moved to HSE06's gap, without excitons, local fields, phonons or spin–orbit coupling", "program": "dft", "known_error": "We have no test on magnets, and in our tests on 54 other crystals with direct gaps over 1.2 eV, it missed the refractive index measured below the gap by 3% on average."}, "notes": ["In a magnet one shift for all transitions is crude, and those within an ion's own shell, which colour many such crystals, are missing.", "The onsets share the error of HSE06's gap. In our tests on 44 magnetic insulators of 3d metals, HSE06 missed the measured gap, mostly an edge of absorption, by 0.7 eV on average, and was usually too wide.", "Coordinates of k are in the reciprocal axes of the conventional cell.", "The remaining notes are on the crystal's structure and ground state.", "Without a U, the gap in r²SCAN+rVV10 of a compound with moments on an open d shell can be several times too narrow.", "r²SCAN+rVV10 can choose the wrong magnetic order, or give one to a crystal that really has none."], "caution": "Some of these results are doubtful; see the notes after them.", "values": {"refractive_index_at_long_wavelengths": 2.53, "electronic_permittivity": 6.38, "refractive_index_at_589_nm": 2.54, "refractive_index_at_589_nm_by_polarisation": {"along b": 2.34, "at 30° from a": 2.51, "at 11° from c": 2.78}, "birefringence_at_long_wavelengths": 0.274, "birefringence_at_589_nm": 0.447, "abbe_number": null, "onset_of_direct_absorption_at_1_per_μm_eV": 1.43, "onset_above_band_gap_eV": 0.18, "onset_of_direct_absorption_at_10_per_μm_eV": 1.66, "direct_absorption_at_589_nm_per_μm": 16, "efficiency_of_an_ideal_solar_cell_0.5_μm_thick_by_direct_absorption_percent": 29.3}, "structure": {"cell": {"a": 6.542, "b": 6.665, "c": 9.348, "beta": 109.26}, "sites": [["Rb", "2e", 0.1682, 0.25, 0.409], ["Ba", "2e", 0.2807, 0.25, 0.9701], ["Mn", "2e", 0.6708, 0.25, 0.7819], ["S", "2e", 0.822, 0.25, 0.0227], ["S", "2e", 0.8931, 0.25, 0.6651], ["S", "4f", 0.4681, -0.0002, 0.7299]], "relaxed_in": "r²SCAN+rVV10", "starting_structure": "a calculated one from the Alexandria database"}, "ground_state": {"method": "r²SCAN+rVV10", "program": "dft", "energy_above_hull_meV_per_atom": 72, "magnetic_order": "ferromagnetic"}, "notes_on_the_results": {"notes": ["Every transition is moved up by 0.57 eV, which makes the least direct gap 1.27 eV, as in HSE06. That is also its band gap, to within 0.02 eV.", "The transition across r²SCAN+rVV10's least direct gap, at the zone-boundary point k = (0.5, 0, −0.5), is weak: its Kane energy 2|p|²/m is 0.13 eV, as a mean over polarisations. The first transition at that point whose mean Kane energy is 1 eV or more lies 2.23 eV higher.", "Some polarisation reaches 1 per μm at 1.29 eV, and at 1.56 eV all of them do, a spread of 0.27 eV. The first polarisation lies at 30° from a and the last at 7° from c, 86° apart.", "Up to 8 eV, the mean ε₂, smoothed by 0.1 eV, has peaks of 3.9 at 1.8 eV, 5.8 at 3.5 eV, 5.3 at 4.8 eV and 3.7 at 6.9 eV.", "Light of 589 nm lies above the direct gap, so the index there is the real part of a complex one, which we haven't tested and which can change fast with the wavelength. The mean index rises by 0.0557 from 656 to 486 nm, for an Abbe number of 27.3, which doesn't count, since the crystal absorbs at or near those wavelengths.", "Sunlight (AM1.5G) offers 37.5 mA/cm² above the band gap of 1.25 eV, of which a film 500 nm thick on a mirror, with no reflection at its front, absorbs 33.4. With only the radiative loss of a perfect absorber with that gap, a film's efficiency would be 29.3%."]}, "run_times": {"this_property": ["HSE06 single point with band energies (14 atoms, 24 k-points, bands at 6 k-points, spin-polarised): 66 s on 16 vCPUs (Intel Xeon).", "r²SCAN+rVV10 single point with independent-particle optics (14 atoms, 128 k-points, 149 bands, k·p interpolation between the k-points, spin-polarised): 2.2 min on 16 vCPUs (Intel Xeon).", "r²SCAN+rVV10 single point with independent-particle optics (14 atoms, 128 k-points, 1 k-point for the optics, 42 empty bands, spin-polarised): 85 s on 16 vCPUs (Intel Xeon).", "Together these used 75 vCPU-minutes."]}}